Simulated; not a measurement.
{"formula": "CuGa2AsSe2", "space_group": "I-4m2", "property": "piezoelectric response", "method": {"name": "r²SCAN, from the Berry phases and stresses of strained cells, the Born charges and the vibrations at Γ, at 0 K", "program": "dft", "known_error": "In our tests of r²SCAN on three crystals like wurtzite, d₃₃ was 2 to 20% from the measured one, and a soft crystal's coefficients, or those whose electrons' and atoms' parts largely cancel, can be much further off."}, "notes": ["The coefficients are the independent ones of one domain, in Voigt's notation, with x along a and y in the plane of a and b. e is for a held strain, and d for a free crystal.", "The remaining notes are on the crystal's structure and ground state.", "r²SCAN puts Cu's and Ag's filled d levels too high, so such a compound's gap is typically 0.6 to 1.1 eV too narrow, and can close."], "caution": "Some of these results are doubtful; see the notes after them.", "structure": {"cell": {"a": 3.963, "c": 16.922}, "sites": [["Cu", "2a", 0, 0, 0], ["Ga", "4e", 0, 0, 0.3338], ["As", "2c", 0, 0.5, 0.25], ["Se", "4f", 0, 0.5, 0.5803]], "relaxed_in": "r²SCAN", "starting_structure": "a calculated one, made by putting other elements into a structure from the Materials Project or the Crystallography Open Database and relaxing it with the learned potential PET-OMat"}, "values": {"largest_longitudinal_e_C_per_m2": null, "largest_longitudinal_d_pC_per_N": null, "largest_shear_d_pC_per_N": null, "size_of_hydrostatic_d_pC_per_N": null, "largest_longitudinal_g_mV_m_per_N": null, "largest_thickness_coupling_k2_percent": null, "largest_shear_thickness_coupling_k2_percent": null, "largest_clamped_film_e31f_C_per_m2": null, "largest_harvesting_figure_GPa": null, "e_C_per_m2": null, "d_pC_per_N": null}, "ground_state": {"method": "r²SCAN", "program": "dft", "energy_above_hull_meV_per_atom": 12, "magnetic_order": "none"}, "notes_on_the_results": {"notes": ["The numbers that follow are only as calculated, and are too unsure to count as results. In r²SCAN the least direct gap is only 0.19 eV, which is too small for us to rely on the response to a field.", "Piezoelectric stress coefficients, with x along a and y in the plane of a and b: e₁₅ = −0.08 and e₃₁ = −0.10 C/m². Strain coefficients, for a free crystal, as calculated but too unsure to count: d₁₅ = −1.7 and d₃₁ = −1.0 pC/N.", "Elastic constants, with the atoms free and no field: C₁₁ = 128, C₁₂ = 29.0, C₁₃ = 54.5, C₃₃ = 101, C₄₄ = 46.8 and C₆₆ = 23.8 GPa.", "The longitudinal e is largest in size along (x, y, z) = (0.82, 0.00, 0.58), at −0.10 C/m². Of that, −0.86 comes from the electrons with the atoms held, and +0.76 from the atoms' shifts.", "A plate's most nearly longitudinal thickness vibration has a coupling k² of up to 0.1%, with the plate's normal along (x, y, z) = (0.80, 0.00, 0.59). Along it, the static permittivity with the cell held is 14.2, and the stiffness against stretching is 134 GPa. A shear thickness vibration's k² is up to 0.1%, with the normal along (x, y, z) = (0.49, 0.49, 0.72). Its motion is along (x, y, z) = (0.71, −0.71, 0.00), with an e of 0.09 C/m² in size and a stiffness at zero field of 48.0 GPa. The static permittivity along that normal is 13.9.", "In a film that its substrate holds in the plane, the transverse coefficient e₃₁,f, which is the charge on its faces for a stretch in the plane, is up to 0.10 C/m² in size, with the film's normal along c. With that normal, e₃₁,f is −0.10 C/m² for a stretch along (x, y, z) = (1.00, 0.00, 0.00), against +0.10 for one across that. Of the −0.10, −0.66 comes from the electrons with the atoms held, and +0.56 from the atoms' shifts, to which the vibration at 269 cm⁻¹ (54% Ga and 41% As, by kinetic energy) gives +0.36. The harvesting figure e₃₁,f²/ε is up to 0.1 GPa, with the normal along c, where the film's relative permittivity is 13.2.", "In size, the largest longitudinal d is 1.1 pC/N, along (x, y, z) = (0.82, 0.00, 0.58). The largest voltage coefficient g of a plate with electrodes on its faces, which is d over the free crystal's permittivity, both along its normal, is 8.4 mV m/N, along (x, y, z) = (0.81, 0.00, 0.59). The largest shear coefficient of any cut is 2.1 pC/N in size, with the field along c, and the shear in the plane normal to the field. The crystal isn't polar, so an equal pressure on all sides gives no polarisation.", "The electrons' and the atoms' parts largely cancel, so e and the figures that follow from it are rough."]}, "run_times": {"this_property": ["r²SCAN DFPT Γ-point phonons, permittivity and Born charges with their ground state (6 atoms, 400 k-points, 2,352-point non-uniform k-mesh for the field's response in a reduced basis): 21 min on 16 vCPUs (AMD EPYC).", "r²SCAN single point with Berry-phase polarisation, 5 runs (6 atoms, 12×12×12 k-mesh): 33 to 63 s each on 16 vCPUs (AMD EPYC), summing to 4.4 min.", "Together these used 6.7 vCPU-hours."]}}